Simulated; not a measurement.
{"formula": "AgAuO2", "space_group": "C2/m", "property": "band gap", "method": {"name": "HSE06, without phonons or spin–orbit coupling, but for the values that name the coupling", "program": "dft", "known_error": "In our one test on a compound with trivalent Cu, Ag or Au, the mixed-valent AgO, HSE06's gap was a few tenths of an eV narrower than the measured one, though it often overstates other metals' gaps between d levels."}, "notes": ["HSE06's band edges were sought on its k-mesh, at points where the ground state's bands lie at or near their edges, and where its own levels pointed to a narrower gap. So a place that symmetry doesn't fix is usually taken from those bands, and is only rough.", "The change that spin–orbit coupling makes to the gap is from HSE06 made self-consistent with it.", "Coordinates of k are in the reciprocal axes of the conventional cell."], "caution": "The crystal's structure or ground state is in some doubt; see the notes after the results.", "values": {"band_gap_eV": 1.13, "gap_type": "indirect", "valence_top_at": "near k = (0, 0.44, 0.5)", "conduction_bottom_at": "near k = (0, 0.31, 0.5)", "least_direct_gap_eV": 1.52, "least_direct_gap_at": "near k = (0.01, 0.39, −0.49)", "band_gap_with_spin_orbit_eV": 1.22, "least_direct_gap_with_spin_orbit_eV": 1.61}, "structure": {"cell": {"a": 13.246, "b": 3.038, "c": 6.191, "beta": 113.37}, "sites": [["Ag", "4i", 0.1276, 0, 0.0125], ["Au", "4i", 0.3708, 0, 0.4835], ["O", "4i", 0.065, 0, 0.2887], ["O", "4i", 0.1955, 0, 0.7445]], "relaxed_in": "r²SCAN+rVV10", "starting_structure": "a calculated one from the Alexandria database"}, "ground_state": {"method": "r²SCAN+rVV10", "program": "dft", "energy_above_hull_meV_per_atom": 51, "band_gap_eV": 0.27, "band_gap_with_spin_orbit_eV": 0.32, "magnetic_order": "none"}, "notes_on_the_results": {"notes": ["At their nearest, the two edges' k-points lie 0.28 Å⁻¹ apart.", "In hindsight, the test on AgO probably shows no error of HSE06's.", "The remaining notes are on the crystal's structure and ground state.", "The crystal lies 51 meV per atom above another structure of this formula, one from the Materials Project in space group P2_1/c."]}, "run_times": {"this_property": ["HSE06 single point with band energies, 2 runs (8 atoms): 12 s (36 k-points, bands at 3 k-points) and 24 s (135 k-points, bands at 6 k-points) on 16 vCPUs (Intel Xeon).", "HSE06+SOC single point with band energies (8 atoms, 36 k-points, bands at 3 k-points): 41 s on 16 vCPUs (AMD EPYC).", "Together these used 21 vCPU-minutes."]}}